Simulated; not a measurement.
{"formula": "BaAg2SiTe4", "space_group": "I222", "property": "band gap", "method": {"name": "HSE06, without phonons or spin–orbit coupling, but for the values that name the coupling", "program": "dft", "known_error": "In our tests on 80 compounds of Cu or Ag, HSE06 missed the measured gap by 0.35 eV on average, and was usually too narrow."}, "notes": ["The change that spin–orbit coupling makes to the gap is from HSE06 made self-consistent with it.", "Coordinates of k are in the reciprocal axes of the conventional cell.", "The remaining notes are on the crystal's structure and ground state.", "r²SCAN+rVV10 puts Cu's and Ag's filled d levels too high, so such a compound's gap is typically 0.6 to 1.1 eV too narrow, and can close."], "caution": "Some of these results are doubtful; see the notes after them.", "structure": {"cell": {"a": 7.485, "b": 7.745, "c": 8.685}, "sites": [["Ag", "4i", 0, 0, 0.3258], ["Ba", "2b", 0.5, 0, 0], ["Si", "2d", 0, 0.5, 0], ["Te", "8k", 0.1942, 0.3069, 0.8372]], "relaxed_in": "r²SCAN+rVV10", "starting_structure": "a calculated one, made by putting other elements into a structure from the Materials Project or the Crystallography Open Database and relaxing it with the learned potential PET-OMat"}, "values": {"band_gap_eV": 0.18, "gap_type": "direct", "valence_top_at": "zone-boundary point k = (0, 0, 1)", "conduction_bottom_at": "zone-boundary point k = (0, 0, 1)", "least_direct_gap_eV": 0.18, "band_gap_with_spin_orbit_eV": 0.27, "least_direct_gap_with_spin_orbit_eV": 0.27}, "ground_state": {"method": "r²SCAN+rVV10", "program": "dft", "energy_above_hull_meV_per_atom": 13, "band_gap_eV": 0.0, "band_gap_with_spin_orbit_eV": 0.0, "magnetic_order": "none"}, "notes_on_the_results": {"notes": ["In so narrow a gap the coupling may have inverted the bands, which this calculation doesn't check."]}, "run_times": {"this_property": ["HSE06 single point with band energies, 9 runs (8 atoms): from 20 s (32 k-points, bands at 2 k-points) to 40 s (4×4×4 k-mesh, bands at 4 k-points) on 16 vCPUs (AMD EPYC), summing to 4.2 min.", "HSE06 single point, 3 runs (8 atoms): from 32 s (45 k-points) to 78 s (4×4×4 k-mesh) on 16 vCPUs, summing to 2.5 min.", "HSE06+SOC single point with band energies, 4 runs (8 atoms, 45 k-points): from 2.6 min (bands at 3 k-points) to 4.4 min (bands at 15 k-points) on 32 vCPUs (AMD EPYC), summing to 13 min.", "Together these used 8.9 vCPU-hours."]}}